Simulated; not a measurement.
{"formula": "BaSrMgBi2", "space_group": "Cmc2_1", "property": "relaxed structure and formation energy", "method": {"name": "r²SCAN+rVV10", "program": "dft", "known_error": "On compounds with a large volume per atom in our tests, it missed measured formation enthalpies by 0.06 eV per atom and volumes by 1.7% on average. Its competing phases and elements may have used one too. Put on one zero, their energies agreed within 0.13 meV per atom in nine of ten, but about one magnetic run in fifty ended in another state."}, "notes": ["A learned potential took the relaxation's first steps, and DFT finished it. No distortion of lower symmetry was looked for, except any that an order of spins or orbitals brings, so the crystal may be unstable against one.", "The values with spin–orbit coupling rest on a further run, with no atom moved. All the others leave it out. In our tests on four compounds of Pb, formation energies lay 0.12 eV per atom below measured enthalpies on average without the coupling, and 0.03 below with it.", "The hull is built from a list of measured and predicted phases of these elements, in the same method. Most of those were relaxed by a learned potential and then loosely by DFT, which in a few left the potential's cell as it was.", "Without spin–orbit coupling, which lowers free atoms of Tl, Pb, Bi and Po, the cohesive energy is too high.", "A label such as Bi1 counts that element's sites, in the structure's order.", "Our list of phases has no other structure of this formula, so none was compared.", "Its two gaps alone don't show whether spin–orbit coupling has inverted the bands.", "Without spin–orbit coupling, the gap in r²SCAN+rVV10 of a compound of Pb, Bi or Po can be far wider than the real one, as it is in PbTe and Bi₂Te₃.", "With spin–orbit coupling a gap in r²SCAN+rVV10 is usually too narrow, unless the bands are inverted, so it needn't be nearer the real one than the gap without."], "values": {"formation_energy_eV_per_atom": -1.023, "energy_above_hull_meV_per_atom": 0, "cohesive_energy_eV_per_atom": 3.24, "band_gap_eV": 0.7, "gap_is_direct": false, "least_direct_gap_eV": 0.93, "density_g_per_cm3": 6.0, "volume_Å3_per_atom": 36.91, "magnetic_order": "none", "formation_energy_with_spin_orbit_eV_per_atom": -1.001, "band_gap_with_spin_orbit_eV": 0.25, "least_direct_gap_with_spin_orbit_eV": 0.5, "dimensions_of_bonding": 3, "is_polar": true, "nearest_neighbours_Å": {"Mg–Bi": 2.93, "Sr–Bi": 3.33, "Ba–Bi": 3.54}, "neighbours": {"Ba": "6 Bi (5 at 3.54 to 3.63 and 1 at 4.36 Å), 3 Mg (1 at 4.05 and 2 at 4.28 Å) and 1 Sr at 4.13 Å", "Sr": "5 Bi (1 at 3.33, 2 at 3.40 and 2 at 3.42 Å), 4 Mg (2 at 3.55 and 2 at 3.87 Å), 2 Sr at 4.03 Å and 1 Ba at 4.13 Å [1 more Bi at 4.11 Å]", "Mg": "4 Bi (2 at 2.93, 1 at 3.04 and 1 at 3.09 Å), 4 Sr (2 at 3.55 and 2 at 3.87 Å) and 1 Ba at 4.05 Å", "Bi1": "2 Mg at 2.93 Å (115° apart), 1 Sr at 3.33 Å and 4 Ba (2 at 3.54, 1 at 3.63 and 1 at 4.36 Å) [1 more Sr at 4.11 Å]", "Bi2": "2 Mg at 3.04 and 3.09 Å (119° apart), 4 Sr (2 at 3.40 and 2 at 3.42 Å) and 2 Ba at 3.62 Å"}, "lowest_mixture_of_other_formulas": [{"formula": "Ba2MgBi2", "space_group": "Ibam", "share_of_atoms": 0.5, "formation_energy_eV_per_atom": -1.025, "structure_is_by_analogy": true}, {"formula": "Sr2MgBi2", "space_group": "Cmc2_1", "share_of_atoms": 0.5, "formation_energy_eV_per_atom": -0.969, "structure_is_from": "OQMD"}], "energy_above_that_mixture_meV_per_atom": -26}, "structure": {"cell": {"a": 4.951, "b": 18.918, "c": 7.881}, "sites": [["Ba", "4a", 0, 0.201, 0], ["Sr", "4a", 0, 0.0228, 0.3029], ["Mg", "4a", 0, 0.4067, 0.1404], ["Bi", "4a", 0, 0.1667, 0.5471], ["Bi", "4a", 0, 0.4382, 0.5183]], "relaxed_in": "r²SCAN+rVV10", "before_relaxation": {"source": "a guess, made by putting other elements into another crystal's structure, and relaxing or resizing it with learned potentials", "space_group": "Cmc2_1", "cell": {"a": 4.985, "b": 19.11, "c": 7.936}, "sites": [["Ba", "4a", 0, 0.1993, 0], ["Sr", "4a", 0, 0.0235, 0.3023], ["Mg", "4a", 0, 0.4053, 0.1364], ["Bi", "4a", 0, 0.1679, 0.5433], ["Bi", "4a", 0, 0.4399, 0.513]]}}, "notes_on_the_results": {"notes": ["The formation energy is relative to bcc Ba, fcc Sr (ferromagnetic in r²SCAN+rVV10, unlike the real metal; the moments lower it by about 8 meV per atom), hcp Mg and rhombohedral Bi.", "The relaxed crystal is itself among the listed phases, one built by analogy with a form of BaCaMgBi₂.", "No moments survive from a start with parallel spins.", "The band gap is indirect, from Γ to the zone-boundary point k = (0, 1, 0). The least direct gap lies at Γ. Here k is in the reciprocal axes of the conventional cell."]}, "run_times": {"relaxation_and_ground_state": ["The learned potential PET-MAD, first guess at the structure, which DFT may not use (10 atoms): 11 s on 4 vCPUs (AMD EPYC).", "r²SCAN+rVV10 single point, 2 runs (10 atoms, 36 k-points): 16 s and 24 s (spin-polarised) on 4 vCPUs (AMD EPYC).", "r²SCAN+rVV10 relaxation, 2 runs (10 atoms): 14 s (135 k-points, 2 steps) and 16 s (48 k-points, 6 steps) on 16 vCPUs (AMD EPYC).", "r²SCAN+rVV10 single point with band energies (10 atoms, 60 k-points, bands at 103 k-points): 19 s on 16 vCPUs (AMD EPYC).", "r²SCAN+rVV10 single point with band energies (10 atoms, 60 k-points, bands at 24 k-points): 48 s on 4 vCPUs (Intel Xeon).", "r²SCAN+rVV10+SOC single point with band energies, 2 runs (10 atoms, 36 k-points): 20 s (bands at 10 k-points) and 24 s (with a search for the band edges over many further k-points) on 16 vCPUs (AMD EPYC).", "Together these used 31 vCPU-minutes."]}}